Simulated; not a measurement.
{"formula": "Li3PaS4", "space_group": "P2/c", "property": "band gap", "method": {"name": "HSE06, without phonons or spin–orbit coupling, but for the values that name the coupling", "program": "dft", "known_error": "In our three tests on gaps that end in an empty f level, HSE06 without spin–orbit coupling lay 0 to 1.1 eV above the measured optical gap."}, "notes": ["HSE06's band edges were sought on its k-mesh, at points where the ground state's bands lie at or near their edges, and where its own levels pointed to a narrower gap. So a place that symmetry doesn't fix is usually taken from those bands, and is only rough.", "The change that spin–orbit coupling makes to the gap is from HSE06 made self-consistent with it.", "Coordinates of k are in the reciprocal axes of the conventional cell.", "The remaining notes are on the crystal's structure and ground state.", "Few compounds of Pa have been made, so a missing competing phase is likelier than usual."], "structure": {"cell": {"a": 6.499, "b": 7.621, "c": 6.678, "beta": 110.1}, "sites": [["Li", "2e", 0, 0.0993, 0.25], ["Li", "2e", 0, 0.645, 0.25], ["Li", "2f", 0.5, 0.8833, 0.25], ["Pa", "2f", 0.5, 0.3531, 0.25], ["S", "4g", 0.2465, 0.1246, 0.0083], ["S", "4g", 0.2599, 0.387, 0.5002]], "relaxed_in": "r²SCAN", "starting_structure": "a calculated one from the Alexandria database"}, "values": {"band_gap_eV": 2.77, "gap_type": "indirect", "valence_top_at": "near k = (0.44, 0, −0.53)", "conduction_bottom_at": "near k = (0.29, 0, −0.27)", "least_direct_gap_eV": 2.83, "least_direct_gap_at": "near k = (0.29, 0, −0.27)", "band_gap_with_spin_orbit_eV": 2.68, "least_direct_gap_with_spin_orbit_eV": 2.73}, "ground_state": {"method": "r²SCAN", "program": "dft", "energy_above_hull_meV_per_atom": 0, "band_gap_eV": 2.0, "band_gap_with_spin_orbit_eV": 1.84, "magnetic_order": "none"}, "notes_on_the_results": {"notes": ["At their nearest, the two edges' k-points lie 0.26 Å⁻¹ apart."]}, "run_times": {"this_property": ["HSE06 single point with band energies, 2 runs (16 atoms): 75 s (20 k-points, bands at 4 k-points) and 3.0 min (36 k-points, bands at 13 k-points) on 16 vCPUs (AMD EPYC).", "HSE06+SOC single point with band energies (16 atoms, 20 k-points, bands at 4 k-points): 20 min on 16 vCPUs (AMD EPYC).", "Together these used 6.4 vCPU-hours."]}}